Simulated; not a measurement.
{"formula": "MgV4S8", "space_group": "R-3m", "property": "band gap", "method": {"name": "HSE06, without phonons or spin–orbit coupling", "program": "dft", "known_error": "In our tests HSE06 left no gap in two magnets that are measured to have one of about 1 eV or more."}, "notes": ["The calculation keeps the crystal's symmetry, so it could miss a gap that needs orbitals or charges to order, or atoms to pair.", "The remaining notes are on the crystal's structure and ground state.", "Without a U, r²SCAN can turn an insulating sulfide or selenide with moments into a metal, as r²SCAN did GaV₄S₈ in our tests, though most such metals had no gap in HSE06 either.", "r²SCAN can give a metal moments that are too large, or that the real one lacks, and can choose the wrong order."], "caution": "Some of these results are doubtful; see the notes after them.", "structure": {"cell": {"a": 6.667, "c": 18.722}, "sites": [["Mg", "3a", 0, 0, 0], ["V", "3b", 0, 0, 0.5], ["V", "9d", 0.5, 0, 0.5], ["S", "6c", 0, 0, 0.241], ["S", "18h", 0.1667, 0.8333, 0.5766]], "relaxed_in": "r²SCAN", "starting_structure": "a calculated one from the Materials Project"}, "values": {"band_gap_eV": 0.0}, "ground_state": {"method": "r²SCAN", "program": "dft", "energy_above_hull_meV_per_atom": 57, "band_gap_eV": 0.0, "magnetic_order": "antiferromagnetic", "kind_of_order_is_decided_in_this_method": false}, "notes_on_the_results": {"notes": ["The bands touch, cross or nearly do, so any gap is under 0.05 eV.", "The band edges aren't followed once the gap has closed, so how far the bands overlap or have crossed is unknown.", "HSE06's state is the lower of two that were found with the d or f orbitals filled differently, by 29 meV per atom.", "The remaining notes are on the crystal's structure and ground state.", "Another structure of this formula, one from the Materials Project in space group F-43m, lies 45 meV per atom below the crystal.", "The magnetic order is undecided, since the lowest states are too close to rank with confidence.", "Against the structure on which the magnetic orders were first compared, the lowest one's relaxation strains the crystal by up to 1.7%.", "The V ions lie on a symmetry axis and, by a rough count from the net moment, may have their d level partly filled, and no run started from a Jahn–Teller distortion that alternates from ion to ion. So r²SCAN could have missed a gap that needs such a distortion, or an order of the orbitals or charges."]}, "run_times": {"this_property": ["HSE06 single point with band energies (26 atoms, 32 k-points, bands at 5 k-points, spin-polarised): 10 min on 16 vCPUs (AMD EPYC).", "PBEsol+U single point, 3 runs (26 atoms, 16 k-points, spin-polarised): 18 to 29 s each on 4 vCPUs (Intel Xeon), summing to 72 s.", "PBEsol+U search for the lowest filling of the orbitals (26 atoms, 16 k-points, spin-polarised, light settings): 15 min on 4 vCPUs (Intel Xeon).", "PBEsol+U single point, 5 runs (26 atoms, 16 k-points, spin-polarised): 12 s to 1.9 min each on 4 vCPUs (Intel Xeon), summing to 6.2 min.", "HSE06 single point with band energies (26 atoms, 32 k-points, bands at 5 k-points, spin-polarised): 2.0 min on 32 vCPUs (Intel Xeon).", "Together these used 5.3 vCPU-hours."]}}